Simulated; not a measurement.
{"material": "AlN with Mg on 16.7% of the cation sites and Ti on 16.7% of the cation sites, stress-free", "series": ["AlN with n Mg on cation sites and n Ti on cation sites, in a cell of 48 formula units, stress-free: the number n changes", "AlN with 8 X on cation sites and 8 Ti on cation sites, in a cell of 48 formula units, stress-free: the element X changes", "AlN with 8 Mg on cation sites and 8 X on cation sites, in a cell of 48 formula units, stress-free: the element X changes"], "method": "Plane-wave PAW DFT in our DFT code, with static nuclei, in a neutral periodic cell of 48 formula units, Al32Mg8Ti8N48. Structures were searched with the learned potential PET-MAD, which also proposed the steps, and relaxed on r²SCAN+rVV10's forces at the k-point (¼, ¼, ¼). Values in r²SCAN, PBEsol and LDA are each relaxed again in that functional, on its own lattice, and HSE06's are single points on the r²SCAN+rVV10 structures. Energies, gaps and charges are taken on four k-points that include Γ, after a search for lower electronic states, which also tries spin in the main method, and in the others if the gap is narrow. A gap is between the last filled and the first empty level there, a defect's included. The smooth cutoff is centred at 570 eV, or 510 eV in HSE06. The cell's size and c/a are free, and it keeps its hexagonal shape. The cations are in one fixed quasi-random arrangement. Coordinations are Hoppe's effective ones, with their weighted bond lengths. The dopants' and vacancies' sites aren't searched again in the reversed state, so it can differ in energy. Uniform reversal is a climbing elastic band on which the columns of atoms along c are held in step. The atoms are otherwise free. A barrier is its top over the starting state. That top wasn't tested for a second unstable direction, so a lower way may lie beside it. The polarisation is half the charge that a reversal moves along c, by Berry phases. Those phases, and the images' and the reversed state's energies, are at (¼, ¼, ¼). The steepest slope is the field along c at which the band's own path would run downhill throughout. Nothing is relaxed in a field, so it only estimates the intrinsic coercive field. Real films switch by nuclei and moving walls, at lower fields. The free path holds no atoms, and its barrier depends on the cell's size. It was searched with PET-MAD, on which its way between the saddles rests. The other methods have only the saddle that is highest in the main one.", "known_errors": ["The checks against measurements give mean differences, for r²SCAN+rVV10 unless another method is named. Our marks were set beforehand. A value's is in brackets, and changes between compositions or stresses have to be within 50% of their size, with 80% going the right way.", "The polarisation, against the remanent one of AlScN, AlBN, AlYN, AlGdN, GaScN and ZnMgO films: 7% off on 15 values (mark 10%); the changes are 37% off; 6 of 6 go the right way. This met our marks.", "The steepest slope of a uniform reversal's energy against its polarisation, in stress-free cells, against alloy films' coercive fields: 4.0 times as large on 9 values (mark 50%). This missed our marks. In clamped AlScN it's 6 times. Films switch by nuclei and moving walls.", "That slope's relative changes, against those of coercive fields: the changes are 39% off; 12 of 14 go the right way. This met our marks.", "Barriers have no measured values. Other dopants weren't checked, nor the effects of vacancies.", "VASP's r²SCAN+rVV10 differs by 1% on 6 barriers (of 228 meV per formula unit on average).", "In undoped crystals, on 24 barriers (of 409 meV per formula unit on average), the differences from the RPA are 3% for r²SCAN+rVV10, 4% for r²SCAN, 8% for PBEsol, 4% for LDA and 2% for HSE06.", "The free path is searched twice, the second time harder, and the lower sound one is kept. ", "Our DFT code warns that the Berry phases' mesh is coarse, but 2×2×4 k-points changed 7 polarisations by 0.2% at most.", "Another quasi-random arrangement of the dopants changed 12 uniform barriers by 4% on average, and 19 meV per formula unit at most."], "starting_state": {"r²SCAN+rVV10": {"a_A": 3.186, "c_A": 5.005, "c_over_a": 1.571, "mean_u": 0.3866, "least_and_most_buckling_of_a_column_A": [0.42, 0.65], "volume_per_cation_site_A3": 21.99, "by_element": {"Al": {"coordination": 3.9, "bond_A": 1.894, "bader_charge_e": 2.5}, "Mg": {"coordination": 3.9, "bond_A": 2.049, "bader_charge_e": 1.7}, "Ti": {"coordination": 3.9, "bond_A": 1.919, "bader_charge_e": 2.04}, "N": {"coordination": 3.8, "bond_A": 1.915, "bader_charge_e": -2.29}}}, "gap_eV": {"r²SCAN+rVV10": 1.82, "HSE06": 2.74}}, "uniform_reversal": {"by the layered hexagonal structure": {"motion": "Each buckled layer flattens, and buckles the other way.", "barrier_meV_per_formula_unit": {"r²SCAN+rVV10": 91.5, "r²SCAN": 100.5, "PBEsol": 68.8, "LDA": 61.8, "HSE06": 94.1}, "polarisation_uC_per_cm2": {"r²SCAN+rVV10": 124.4, "r²SCAN": 124.5, "PBEsol": 123.2, "LDA": 124.6}, "steepest_slope_as_a_field_there_and_back_MV_per_cm": {"r²SCAN+rVV10": [15.3, 14.9], "r²SCAN": [16.6, 15.9], "PBEsol": [12.3, 12.0], "LDA": [11.7, 11.3]}, "reversed_state's_energy_meV_per_formula_unit": {"r²SCAN+rVV10": -1.3, "r²SCAN": -1.1, "PBEsol": -1.4, "LDA": -1.8}, "r²SCAN+rVV10": {"anions'_mean_travel_against_the_cations_A": 1.133, "effective_charge_of_an_anion_over_that_travel_e": -3.01, "images": {"charge_switched_uC_per_cm2": [0.0, 7.9, 18.5, 33.2, 52.6, 73.2, 123.1, 174.7, 195.8, 214.6, 229.8, 240.6, 248.8], "energy_meV_per_formula_unit": [0.0, 9.1, 30.9, 59.3, 83.5, 91.3, 72.4, 87.3, 79.9, 57.8, 29.4, 7.7, -1.3], "largest_force_left_eV_per_A": 0.08}}, "top": {"r²SCAN+rVV10": {"a_A": 3.318, "c_A": 4.383, "c_over_a": 1.321, "mean_u": 0.457, "least_and_most_buckling_of_a_column_A": [0.14, 0.22], "volume_per_cation_site_A3": 20.9, "by_element": {"Al": {"coordination": 4.1, "bond_A": 1.92, "bader_charge_e": 2.51}, "Mg": {"coordination": 4.5, "bond_A": 2.063, "bader_charge_e": 1.71}, "Ti": {"coordination": 4.3, "bond_A": 1.957, "bader_charge_e": 2.05}, "N": {"coordination": 4.1, "bond_A": 1.944, "bader_charge_e": -2.3}}}, "gap_eV": {"r²SCAN+rVV10": 1.05, "HSE06": 1.91}}}}, "lowest_free_path_found": {"search": "PET-MAD relaxed 10 paths, towards 1 reversed state. The one that was kept, by its r²SCAN+rVV10 top, began as the route by the layered hexagonal structure, taken by single columns. It has 19 high summits in PET-MAD, of which r²SCAN+rVV10 refined 1.", "barrier_meV_per_formula_unit": {"r²SCAN+rVV10": 67.8, "r²SCAN": 64.8, "PBEsol": 64.8, "LDA": 67.6, "HSE06": 63.8}, "r²SCAN+rVV10": {"barrier_eV_per_cell": 3.25, "barrier_over_the_lowest_uniform_one": 0.74, "columns_at_the_top": {"under a fifth of the way": 14, "on their way": 1, "over four fifths of the way": 9}}, "top": {"r²SCAN+rVV10": {"a_A": 3.196, "c_A": 5.053, "c_over_a": 1.581, "mean_u": 0.4772, "least_and_most_buckling_of_a_column_A": [-0.68, 0.66], "volume_per_cation_site_A3": 22.35, "by_element": {"Al": {"coordination": 3.9, "bond_A": 1.888, "bader_charge_e": 2.5}, "Mg": {"coordination": 3.9, "bond_A": 2.049, "bader_charge_e": 1.7}, "Ti": {"coordination": 3.9, "bond_A": 1.918, "bader_charge_e": 2.04}, "N": {"coordination": 3.8, "bond_A": 1.911, "bader_charge_e": -2.29}}}, "gap_eV": {"r²SCAN+rVV10": 1.95, "HSE06": 2.9}}}, "changes": {"from": "AlN, stress-free", "the barrier to uniform reversal by the layered hexagonal structure, in meV per formula unit": {"r²SCAN+rVV10": -134.7, "r²SCAN": -134.3, "PBEsol": -125.7, "LDA": -132.3, "HSE06": -129.5, "methods_agree_on_the_sign": "yes"}, "the barrier on the lowest free path found, in meV per formula unit": {"r²SCAN+rVV10": -27.2, "r²SCAN": -26.6, "PBEsol": -27.7, "HSE06": -28.2, "methods_agree_on_the_sign": "yes"}, "the polarisation that reverses by the layered hexagonal structure, in μC/cm²": {"r²SCAN+rVV10": -10.6, "r²SCAN": -10.2, "PBEsol": -10.6, "LDA": -11.4, "methods_agree_on_the_sign": "yes"}}, "r²SCAN+rVV10_structure_at_the_top_by_the_layered_hexagonal_structure": {"cell_A": [[9.955, 0.0, 0.0], [0.0, 11.495, 0.0], [0.0, 0.0, 8.766]], "fractional_positions": {"Al": "0.9985 0.0052 0.9861; 0.1663 0.2468 0.9858; 0.0031 0.1644 0.2354; 0.9927 0.0010 0.4802; 0.1652 0.2492 0.4816; 0.0001 0.1673 0.7301; 0.1626 0.4131 0.7318; 0.9933 0.6694 0.2366; 0.1674 0.9240 0.2317; 0.9962 0.4985 0.4883; 0.9923 0.6677 0.7279; 0.1649 0.9218 0.7339; 0.3341 0.1658 0.2405; 0.5018 0.4098 0.2357; 0.5034 0.2469 0.4991; 0.3348 0.5005 0.9799; 0.5030 0.7485 0.9689; 0.5023 0.9212 0.2239; 0.5113 0.7537 0.4972; 0.5030 0.9173 0.7451; 0.8357 0.2449 0.9781; 0.6638 0.1649 0.2317; 0.6683 0.9974 0.4781; 0.8316 0.2457 0.4876; 0.6700 0.1626 0.7356; 0.8336 0.4126 0.7353; 0.6632 0.4964 0.9706; 0.8329 0.9223 0.2229; 0.6695 0.5009 0.4956; 0.8270 0.7556 0.4852; 0.6735 0.6673 0.7456; 0.8344 0.9216 0.7447", "Mg": "0.1671 0.4132 0.2284; 0.3354 0.0006 0.9798; 0.3413 0.9981 0.4819; 0.3296 0.1623 0.7222; 0.5025 0.4172 0.7280; 0.3350 0.6718 0.7316; 0.6678 0.0010 0.9854; 0.8319 0.7559 0.9767", "Ti": "0.0010 0.4991 0.9758; 0.1642 0.7535 0.9784; 0.1605 0.7541 0.4857; 0.4971 0.2512 0.9668; 0.3389 0.6673 0.2273; 0.3307 0.4970 0.4878; 0.8313 0.4118 0.2285; 0.6697 0.6653 0.2204", "N": "0.0018 0.0021 0.2136; 0.1653 0.2401 0.2115; 0.9963 0.1669 0.4606; 0.1596 0.4197 0.4632; 0.0004 0.0028 0.7072; 0.1527 0.2558 0.7076; 0.0006 0.1685 0.9600; 0.1691 0.4173 0.9597; 0.9897 0.5074 0.2046; 0.1602 0.7502 0.2116; 0.9915 0.6632 0.4620; 0.1518 0.9115 0.4565; 0.9961 0.5003 0.7155; 0.1520 0.7547 0.7095; 0.0045 0.6622 0.9567; 0.1539 0.9138 0.9636; 0.3324 0.0000 0.2160; 0.5016 0.2496 0.2059; 0.3352 0.1810 0.4597; 0.5062 0.4164 0.4594; 0.3333 0.9834 0.7133; 0.5129 0.2448 0.7166; 0.3314 0.1777 0.9632; 0.4969 0.4222 0.9656; 0.3455 0.5039 0.2140; 0.5034 0.7485 0.2056; 0.3383 0.6717 0.4569; 0.5148 0.9068 0.4497; 0.3214 0.4977 0.7049; 0.5159 0.7508 0.7161; 0.3334 0.6665 0.9699; 0.5034 0.9050 0.9695; 0.6686 0.0035 0.2198; 0.8351 0.2467 0.2092; 0.6682 0.1682 0.4584; 0.8332 0.4149 0.4586; 0.6694 0.9997 0.7037; 0.8340 0.2501 0.7123; 0.6710 0.1752 0.9627; 0.8318 0.4126 0.9635; 0.6654 0.4927 0.2058; 0.8335 0.7522 0.2160; 0.6677 0.6619 0.4531; 0.8347 0.9160 0.4543; 0.6816 0.5054 0.7153; 0.8322 0.7526 0.7080; 0.6610 0.6577 0.9685; 0.8446 0.9248 0.9647"}}, "run_times": ["one route's r²SCAN+rVV10 relaxations and elastic bands in our DFT code, with starts and steps from PET-MAD (96 atoms): 577 s on 8 vCPUs (AMD EPYC).", "a search for paths with PET-MAD, and its r²SCAN+rVV10 saddles in our DFT code, 2 runs (96 atoms): 2,457 to 5,698 s each on 16 vCPUs (AMD EPYC).", "r²SCAN+rVV10 single points in our DFT code, with a search for lower electronic states and Bader charges (96 atoms): 493 s on 16 vCPUs (AMD EPYC).", "the phases, bands and saddle relaxed again in r²SCAN, in our DFT code, with steps from PET-MAD (96 atoms): 535 s on 8 vCPUs (AMD EPYC).", "r²SCAN single points in our DFT code, with a search for lower electronic states (96 atoms): 304 s on 16 vCPUs (AMD EPYC).", "the phases, bands and saddle relaxed again in PBEsol, in our DFT code, with steps from PET-MAD (96 atoms): 466 s on 8 vCPUs (AMD EPYC).", "PBEsol single points in our DFT code, with a search for lower electronic states (96 atoms): 105 s on 16 vCPUs (Intel Xeon).", "the phases, bands and saddle relaxed again in LDA, in our DFT code, with steps from PET-MAD (96 atoms): 504 s on 8 vCPUs (AMD EPYC).", "LDA single points in our DFT code, with a search for lower electronic states (96 atoms): 74 s on 16 vCPUs (AMD EPYC).", "HSE06 single points in our DFT code, with a search for lower electronic states (96 atoms): 83 s on one H200.", "r²SCAN+rVV10 single points in our DFT code, with a search for lower electronic states and Berry phases (96 atoms): 357 s on 16 vCPUs (AMD EPYC).", "r²SCAN single points in our DFT code, with a search for lower electronic states and Berry phases (96 atoms): 270 s on 16 vCPUs (AMD EPYC).", "PBEsol single points in our DFT code, with a search for lower electronic states and Berry phases (96 atoms): 77 s on 16 vCPUs (AMD EPYC).", "LDA single points in our DFT code, with a search for lower electronic states and Berry phases (96 atoms): 64 s on 16 vCPUs (AMD EPYC)."]}